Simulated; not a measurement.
{"formula": "KZn4P3", "space_group": "R-3m", "property": "effective masses", "method": {"name": "r²SCAN without spin–orbit coupling or phonons, as the bare bands' conductivity masses, averaged over each edge's carriers at 300 K", "program": "The DFT code and BoltzTraP2 26.3.1", "known_error": "In our tests against HSE06 with spin–orbit coupling, r²SCAN's mean masses were 8% off for the electrons of 12 semiconductors and 13% off for the holes of nine, which were mostly too light."}, "notes": ["A carrier's mass is the harmonic mean over directions.", "The distance to the next band is the least at one k-point, among the states within 0.1 eV of the edge.", "Spin–orbit coupling splits a degenerate valence top, and can make the holes' density-of-states mass lighter.", "Coordinates of k are in the reciprocal axes of the conventional cell."], "caution": "The crystal's structure or ground state is in some doubt; see the notes after the results.", "structure": {"cell": {"a": 4.015, "c": 34.23}, "sites": [["K", "3a", 0, 0, 0], ["Zn", "6c", 0, 0, 0.1964], ["Zn", "6c", 0, 0, 0.4134], ["P", "3b", 0, 0, 0.5], ["P", "6c", 0, 0, 0.265]], "relaxed_in": "r²SCAN", "starting_structure": "a measured one from the Crystallography Open Database"}, "values": {"electron_mass_mₑ": 0.35, "electron_masses_by_direction_mₑ": {"in the ab plane": 0.25, "along c": 2.4}, "electron_density_of_states_mass_mₑ": 2.4, "effective_density_of_conduction_states_at_300_K_per_cm3": 9.3e+19, "conduction_bottom_at": "zone-boundary point k = (0, 0.5, 1)", "distance_to_the_next_conduction_band_eV": 0.78, "hole_mass_mₑ": 0.51, "hole_masses_by_direction_mₑ": {"in the ab plane": 0.36, "along c": 3.0}, "hole_density_of_states_mass_mₑ": 1.1, "effective_density_of_valence_states_at_300_K_per_cm3": 2.9e+19, "valence_top_at": "Γ", "distance_to_the_next_valence_band_eV": 0.0}, "ground_state": {"method": "r²SCAN", "program": "dft", "energy_above_hull_meV_per_atom": 0, "magnetic_order": "none"}, "notes_on_the_results": {"notes": ["Two bands meet at the valence top.", "The remaining notes are on the crystal's structure and ground state.", "Learned potentials relaxed some other structures of this formula and put them higher, and DFT didn't calculate them, so one may still be lower.", "At its size, the gap in r²SCAN is typically 20 to 40% too narrow, by our tests, and can be under half the real one."]}, "run_times": {"this_property": ["r²SCAN single point with band energies, 2 runs (8 atoms, 169 k-points): 7 s (bands at 1 k-point) and 9 s (bands at 49 k-points) on 4 vCPUs (AMD EPYC).", "r²SCAN single point with band energies, 5 runs (8 atoms, 169 k-points): from 6 s (bands at 256 k-points) to 10 s (bands at 320 k-points) on 16 vCPUs (AMD EPYC), summing to 40 s.", "BoltzTraP2, band interpolation and Boltzmann transport (8 atoms, 5 bands, 689 irreducible k-points): 29 s on 4 vCPUs (Intel Xeon).", "Together these used 14 vCPU-minutes."]}}